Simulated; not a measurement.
{"formula": "Er2Rh3Ge", "space_group": "R-3m", "property": "electric field gradients and quadrupole couplings", "method": {"name": "r²SCAN", "program": "our DFT code", "known_error": "In our tests on 74 crystals, 83 quadrupole couplings of various elements lay typically 10% from the measured ones, and within 25% four times in five, though small ones can be far off."}, "notes": ["The gradients are for atoms at rest. Vzz is the tensor's principal value of largest size. A coupling is the size of eQVzz/h, for the isotope's tabulated quadrupole moment Q (Stone, IAEA, INDC(NDS)-0833, 2021).", "In our tests on five metals of lanthanides with 4f in the core, each relaxed in both codes, our DFT code's and VASP's gradients at atoms other than the lanthanide and Pt differed by up to a quarter, and small ones and their asymmetries by more.", "Any hyperfine field from the 4f moments of Er is left out.", "The remaining notes are on the crystal's structure and ground state.", "Er is calculated as trivalent, with its 4f electrons held in the core, so their moment and levels are left out. Its PAW file is pslibrary's, regenerated with an added f projector that was set by agreement with VASP."], "caution": "Some of these results are doubtful; see the notes after them.", "values": {"sites": {"Er": {"Vzz_1e21_V_per_m2": null}, "Rh": {"Vzz_1e21_V_per_m2": 9.4, "asymmetry": 0.8}, "Ge": {"Vzz_1e21_V_per_m2": -7.66, "asymmetry": 0.0, "Vzz_axis": "along c", "isotope": "73Ge", "quadrupole_coupling_size_MHz": 36.3, "highest_NQR_line_MHz": 6.05}}}, "structure": {"cell": {"a": 5.54, "c": 11.691}, "sites": [["Er", "6c", 0, 0, 0.3702], ["Rh", "9d", 0.5, 0, 0.5], ["Ge", "3a", 0, 0, 0]], "relaxed_in": "r²SCAN", "starting_structure": "a calculated one from the Materials Project"}, "ground_state": {"method": "r²SCAN", "program": "our DFT code", "energy_above_hull_meV_per_atom": 0, "magnetic_order_without_4f_moments": "none"}, "notes_on_the_results": {"notes": ["In 10²¹ V/m², Vzz comes out as +6.14 (asymmetry 0.00) at Er. That isn't given as a value, since the 4f electrons are frozen as a round shell, which leaves out their own gradient.", "By Löwdin's projections, Ge's p orbital along the axis of Vzz holds 1.04 electrons, and the two across it 0.98 each on average. These counts move charge from anions to cations, so they compare only between sites with like neighbours, and to about 0.03 electron. In our tests an imbalance of under 0.2 electron followed the gradient poorly.", "At Rh, a coarser mesh of k-points may change the gradient by up to a quarter, or by 0.04 × 10²¹ V/m² where it is small.", "Where the asymmetry is near 1, Vzz's sign and axis say little."]}, "run_times": {"this_property": ["Our DFT code, r²SCAN single point with electric field gradients (6 atoms, 16×16×16 k-mesh): 16 s on 16 vCPUs (AMD EPYC).", "Our DFT code, r²SCAN single point with electric field gradients (6 atoms, 13×13×13 k-mesh): 32 s on 4 vCPUs (AMD EPYC).", "Our DFT code, r²SCAN single point (6 atoms, 10×10×10 k-mesh): 20 s on 4 vCPUs (AMD EPYC).", "Together these used 7.7 vCPU-minutes."]}}